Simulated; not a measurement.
{"formula": "ThO2", "space_group": "Fm-3m", "property": "relaxed structure and ground state", "method": {"name": "revPBE", "program": "dft", "in_general": "The crystal is relaxed with density functional theory in a plane-wave PAW code, using revPBE, a GGA functional, with spin. DFT starts from a learned potential's guess (PET-MAD or PET-OMat) where that lies near the starting structure, and from the starting structure too where the guess goes far. A few collinear magnetic orders are tried wherever a moment survives, and the relaxation keeps the starting symmetry unless such an order lowers it. All this is at 0 K, for perfectly ordered crystals, without zero-point energy, spin–orbit coupling, a Hubbard U or long-range dispersion forces."}, "notes": ["Thorium has no stable isotope, so this crystal is radioactive."], "structure": {"cell": {"a": 5.641}, "sites": [["Th", "4a", 0, 0, 0], ["O", "8c", 0.25, 0.25, 0.25]], "relaxed_in": "revPBE", "starting_structure": "a measured one from the Crystallography Open Database", "before_relaxation": {"space_group": "Fm-3m", "cell": {"a": 5.592}, "sites": [["Th", "4a", 0, 0, 0], ["O", "8c", 0.25, 0.25, 0.25]]}}, "values": {"volume_Å3_per_atom": 14.96, "density_g_per_cm3": 9.77, "formation_energy_eV_per_atom": -3.708, "band_gap_eV": 4.48, "least_direct_gap_eV": 4.55, "magnetic_order": "none"}, "measured": ["Measured at an unlisted temperature: a = 5.592 Å (Hund and Dürrwächter, Zeitschrift für anorganische und allgemeine Chemie 265, 67, 1951; COD 1541590). The relaxed volume is 2.6% larger."], "notes_on_the_results": {"notes": ["Relaxed ThO₂: space group Fm-3m, 3 atoms in the primitive cell, 14.96 Å³ per atom, 9.77 g/cm³", "Neighbours: Th has 8 O at 2.44 Å [ThO₈ cube]. O has 4 Th at 2.44 Å. The shortest Th–Th distance is 3.99 Å.", "Formation energy: −3.708 eV per atom, from fcc Th (space group Fm-3m) and O₂ molecules.", "Magnetism: no moments survive from a start with parallel spins.", "Band gap (revPBE): 4.48 eV, indirect, from a point near k = (0.52, 0.52, 0) to a point near k = (0.66, 0.66, 0.01). At their nearest, the two edges' k-points lie 0.22 Å⁻¹ apart. The least direct gap is 4.55 eV, at a point near k = (0.6, 0.6, 0). Here k is in the reciprocal axes of the conventional cell."]}, "run_times": {"this_calculation": ["revPBE single point, 2 runs (3 atoms): 3 s (6×6×6 k-mesh, spin-polarised) and 5 s (1,024 k-points) on 4 vCPUs.", "revPBE relaxation (3 atoms, 6×6×6 k-mesh, 5 steps): 5 s on 4 vCPUs (Intel Xeon).", "revPBE single point with band energies, 3 runs (3 atoms, 6×6×6 k-mesh): from 4 s (bands at 70 k-points) to 4 s (bands at 22 k-points) on 4 vCPUs (Intel Xeon), summing to 12 s.", "Together these used 1.7 vCPU-minutes."]}}